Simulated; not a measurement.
{"formula": "Pd3Au4Zn2", "space_group": "C2/m", "property": "electric field gradients and quadrupole couplings", "method": {"name": "r²SCAN", "program": "our DFT code", "known_error": "These runs use's own PAW data, which differ from the ground state's."}, "notes": ["The gradients are for atoms at rest. Vzz is the tensor's principal value of largest size. A coupling is the size of eQVzz/h, for the isotope's tabulated quadrupole moment Q (Stone, IAEA, INDC(NDS)-0833, 2021). A site's number counts its element's sites in the structure's order.", "Spin–orbit coupling is left out, which can move the gradients at and beside Au. In our tests it moved some heavy elements' by next to nothing, and Bi's in Bi₂Se₃ by over half."], "caution": "Some of these results are doubtful; see the notes after them.", "values": {"sites": {"Pd1": {"Vzz_1e21_V_per_m2": 5.59, "asymmetry": 0.05, "isotope": "105Pd", "quadrupole_coupling_size_MHz": 89.3, "highest_NQR_line_MHz": 26.8}, "Pd2": {"Vzz_1e21_V_per_m2": -2.11, "asymmetry": 0.99, "isotope": "105Pd", "quadrupole_coupling_size_MHz": 33.6, "highest_NQR_line_MHz": 8.91}, "Au1": {"Vzz_1e21_V_per_m2": 16.3, "asymmetry": 0.68, "Vzz_axis": "along c", "isotope": "197Au", "quadrupole_coupling_size_MHz": 215, "highest_NQR_line_MHz": 116}, "Au2": {"Vzz_1e21_V_per_m2": -6.84, "asymmetry": 0.82, "Vzz_axis": "at 66° to its shortest bond (to Zn)", "isotope": "197Au", "quadrupole_coupling_size_MHz": 90.4, "highest_NQR_line_MHz": 50.0}, "Zn": {"Vzz_1e21_V_per_m2": -3.44, "asymmetry": 0.15, "isotope": "67Zn", "quadrupole_coupling_size_MHz": 10.2, "highest_NQR_line_MHz": 3.03}}}, "structure": {"cell": {"a": 15.963, "b": 2.85, "c": 6.613, "beta": 101.86}, "sites": [["Pd", "2a", 0, 0, 0], ["Pd", "4i", 0.1143, 0, 0.384], ["Au", "4i", 0.2737, 0, 0.2822], ["Au", "4i", 0.4479, 0, 0.3069], ["Zn", "4i", 0.3556, 0, 0.9276]], "relaxed_in": "r²SCAN", "starting_structure": "a calculated one from the Alexandria database"}, "ground_state": {"method": "r²SCAN", "program": "our DFT code", "energy_above_hull_meV_per_atom": 97, "magnetic_order": "none"}, "notes_on_the_results": {"notes": ["By Löwdin's projections in our DFT code, Au1's d orbitals hold 9.78 electrons, and dxy + dx²−y² − (dxz + dyz)/2 − dz² is −0.04, with z along the axis of Vzz; Au2's d orbitals hold 9.75 electrons, and dxy + dx²−y² − (dxz + dyz)/2 − dz² is +0.01, with z along the axis of Vzz. These counts move charge from anions to cations, so they compare only between sites with like neighbours, and to about 0.03 electron. A positive imbalance makes Vzz more positive, but uneven p orbitals, which aren't counted, often outweigh it.", "The gradient at Pd1 and Pd2 is what is left of large parts that cancel. In our repeats of gradients over 0.3 × 10²¹ V/m² that passed our other checks, our DFT code's and VASP's sizes differed by over a quarter at 3 of 36 sites of Pd.", "The gradient at Au1 and Au2 is less sure than the known error says. Those of linear gold(I) were 11 to 38% too small, and those of square-planar gold(III) up to 1.9 mm/s off, most of all where the measured one is near zero.", "At Pd1, Pd2 and Zn, a coarser mesh of k-points may change the gradient by up to a quarter, or by 0.04 × 10²¹ V/m² where it is small.", "Where the asymmetry is near 1, Vzz's sign and axis say little."]}, "run_times": {"this_property": ["Our DFT code, r²SCAN single point with electric field gradients (9 atoms, 3,200 k-points): 70 s on 16 vCPUs (Intel Xeon).", "Our DFT code, r²SCAN single point with electric field gradients on a coarser k-mesh as a check (9 atoms, 1,440 k-points): 3.4 min on 4 vCPUs (Intel Xeon).", "Our DFT code, r²SCAN single point (9 atoms, 756 k-points): 39 s on 16 vCPUs (Intel Xeon).", "Together these used 43 vCPU-minutes."]}}